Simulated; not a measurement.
{"series": "Guests in place of Ti at the Σ5 (310)[001] symmetric tilt boundary of TiN (rock salt)", "what_changes": "the guest", "about": "These values are gathered from the members' own records, and the series may have further members that aren't given here. A pair of members is compared in the methods that have both. The methods disagree on it if two put it in opposite orders, each by more than any stated margin, and it's otherwise too close to tell if one is within that margin. Signs are counted likewise. A percentage is null where the mean size is within the margin. Agreement between methods doesn't show that they're right.", "quantities": [{"quantity": "segregation energy, in eV: the guest's lowest form at the boundary less its lowest in the bulk, so negative where it's bound", "methods_and_checks": ["r²SCAN relaxations, from a learned potential's search, with the other methods as single points on those structures, scaled to their own lattices. They're at 0 K, with one guest in a small periodic cell. A guest is kept to its named sort of site, in the bulk too, though it may prefer another. In our tests on 6 cases in conducting compounds, twice the area moved the lowest segregation energy by 0.03 eV on average (3% of the mean size, and at most 0.05 eV), and the change in the work of separation by 0.02 eV on average (2% of the mean size, and at most 0.03 eV). Harder searches on other potentials found a form over 0.05 eV lower, in the bulk or at the boundary, in 1 of 20 random cases, and on the faces in 1 of 20. The wider cells were of NiAl, RuAl and TiN, the searches were in those, ZrN and TaN, and neither had a silicide or an antisite. Too few measurements could be compared to pass or fail our segregation energies in conducting compounds. Against the only one, a loosely measured free energy in NiAl, r²SCAN bound the guest too strongly, by 438% of the measured size."], "members": [{"member": "Al in place of Ti", "r²SCAN": -0.04, "PBEsol": -0.06, "RPBE": -0.05}, {"member": "Si in place of Ti", "r²SCAN": -0.46, "PBEsol": -0.26, "RPBE": -0.3}, {"member": "Cu in place of Ti", "r²SCAN": -0.92, "PBEsol": -0.91, "RPBE": -0.95}], "agreement": {"margin": 0.05, "all methods": {"on_each_member's_sign": {"agree": 2, "disagree": 0, "too_close_to_tell": 1}, "on_each_pair's_order": {"agree": 3, "disagree": 0}}, "PBEsol against r²SCAN": {"on_each_member's_sign": {"agree": 2, "disagree": 0, "too_close_to_tell": 1}, "on_each_pair's_order": {"agree": 3, "disagree": 0}, "mean_difference": 0.0633, "mean_absolute_difference_as_percent_of_the_mean_size": 16.2, "mean_absolute_difference_in_changes_between_members_as_percent_of_their_mean_size": 25.0}, "RPBE against r²SCAN": {"on_each_member's_sign": {"agree": 2, "disagree": 0, "too_close_to_tell": 1}, "on_each_pair's_order": {"agree": 3, "disagree": 0}, "mean_difference": 0.04, "mean_absolute_difference_as_percent_of_the_mean_size": 14.1, "mean_absolute_difference_in_changes_between_members_as_percent_of_their_mean_size": 21.6}}}, {"quantity": "change in the ideal work of separation, in eV for each guest, when the boundary is parted into two free faces, with the guest in its lowest form on or just under either face", "methods_and_checks": ["r²SCAN relaxations, from a learned potential's search, with the other methods as single points on those structures, scaled to their own lattices. They're at 0 K, with one guest in a small periodic cell. A guest is kept to its named sort of site, in the bulk too, though it may prefer another. In our tests on 6 cases in conducting compounds, twice the area moved the lowest segregation energy by 0.03 eV on average (3% of the mean size, and at most 0.05 eV), and the change in the work of separation by 0.02 eV on average (2% of the mean size, and at most 0.03 eV). Harder searches on other potentials found a form over 0.05 eV lower, in the bulk or at the boundary, in 1 of 20 random cases, and on the faces in 1 of 20. The wider cells were of NiAl, RuAl and TiN, the searches were in those, ZrN and TaN, and neither had a silicide or an antisite. Too few measurements could be compared to pass or fail our changes to cohesion in conducting compounds. r²SCAN had the right sign for 0 of 2 guests that mechanical tests find to strengthen NiAl's boundaries, or for 2 of 2 with the guest left where the cut finds it. No other compound was checked."], "members": [{"member": "Al in place of Ti", "r²SCAN": -0.02, "PBEsol": 0.03, "RPBE": 0.06}, {"member": "Si in place of Ti", "r²SCAN": -0.74, "PBEsol": -0.63, "RPBE": -0.77}, {"member": "Cu in place of Ti", "r²SCAN": -0.33, "PBEsol": -0.41, "RPBE": -0.32}], "agreement": {"margin": 0.05, "all methods": {"on_each_member's_sign": {"agree": 2, "disagree": 0, "too_close_to_tell": 1}, "on_each_pair's_order": {"agree": 3, "disagree": 0}}, "PBEsol against r²SCAN": {"on_each_member's_sign": {"agree": 2, "disagree": 0, "too_close_to_tell": 1}, "on_each_pair's_order": {"agree": 3, "disagree": 0}, "mean_difference": 0.0267, "mean_absolute_difference_as_percent_of_the_mean_size": 22.0, "mean_absolute_difference_in_changes_between_members_as_percent_of_their_mean_size": 26.4}, "RPBE against r²SCAN": {"on_each_member's_sign": {"agree": 2, "disagree": 0, "too_close_to_tell": 1}, "on_each_pair's_order": {"agree": 3, "disagree": 0}, "mean_difference": 0.02, "mean_absolute_difference_as_percent_of_the_mean_size": 11.0, "mean_absolute_difference_in_changes_between_members_as_percent_of_their_mean_size": 15.3}}}]}